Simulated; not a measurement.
{"formula": "Sc3Mg2Pd", "space_group": "Cmmm", "property": "electric field gradients and quadrupole couplings", "method": {"name": "r²SCAN", "program": "our DFT code", "known_error": "In our tests on 74 crystals, 83 quadrupole couplings of various elements lay typically 10% from the measured ones, and within 25% four times in five, though small ones can be far off."}, "notes": ["The gradients are for atoms at rest. Vzz is the tensor's principal value of largest size. A coupling is the size of eQVzz/h, for the isotope's tabulated quadrupole moment Q (Stone, IAEA, INDC(NDS)-0833, 2021). A site's number counts its element's sites in the structure's order.", "The gradient at Pd is what is left of large parts that cancel. In our repeats of gradients over 0.3 × 10²¹ V/m² that passed our other checks, our DFT code's and VASP's sizes differed by over a quarter at 3 of 36 sites of Pd and 12 of 55 of Pt."], "caution": "Some of these results are doubtful; see the notes after them.", "values": {"sites": {"Sc1": {"Vzz_1e21_V_per_m2": 1.89, "asymmetry": 0.11, "Vzz_axis": "along a", "isotope": "45Sc", "quadrupole_coupling_size_MHz": 10.0, "highest_NQR_line_MHz": 2.15}, "Sc2": {"Vzz_1e21_V_per_m2": -1.12, "asymmetry": 0.92, "Vzz_axis": "along a", "isotope": "45Sc", "quadrupole_coupling_size_MHz": 5.93, "highest_NQR_line_MHz": 1.16}, "Mg1": {"Vzz_1e21_V_per_m2": -0.51, "asymmetry": 0.08, "isotope": "25Mg", "quadrupole_coupling_size_MHz": 2.45, "highest_NQR_line_MHz": 0.734}, "Mg2": {"Vzz_1e21_V_per_m2": -0.49, "asymmetry": 0.32, "isotope": "25Mg", "quadrupole_coupling_size_MHz": 2.35, "highest_NQR_line_MHz": 0.691}, "Mg3": {"Vzz_1e21_V_per_m2": 0.36, "asymmetry": 0.55, "isotope": "25Mg", "quadrupole_coupling_size_MHz": 1.72, "highest_NQR_line_MHz": 0.49}, "Pd": {"Vzz_1e21_V_per_m2": -3.75, "asymmetry": 0.41, "isotope": "105Pd", "quadrupole_coupling_size_MHz": 59.8, "highest_NQR_line_MHz": 17.4}}}, "structure": {"cell": {"a": 4.807, "b": 14.621, "c": 7.299}, "sites": [["Sc", "4k", 0, 0, 0.2663], ["Sc", "8n", 0, 0.325, 0.2856], ["Mg", "2b", 0.5, 0, 0], ["Mg", "2c", 0.5, 0, 0.5], ["Mg", "4i", 0, 0.1673, 0], ["Pd", "4j", 0, 0.1464, 0.5]], "relaxed_in": "r²SCAN", "starting_structure": "a calculated one from the Alexandria database"}, "ground_state": {"method": "r²SCAN", "program": "our DFT code", "energy_above_hull_meV_per_atom": 37, "magnetic_order": "none"}, "notes_on_the_results": {"notes": ["At Mg1, Mg2, Mg3 and Pd, a coarser mesh of k-points may change the gradient by up to a quarter, or by 0.04 × 10²¹ V/m² where it is small.", "Where the asymmetry is near 1, Vzz's sign and axis say little."]}, "run_times": {"this_property": ["Our DFT code, r²SCAN single point with electric field gradients, 2 runs (12 atoms): 11 s (360 k-points) and 20 s (750 k-points) on 16 vCPUs (AMD EPYC)."]}}